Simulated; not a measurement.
{"formula": "Ba2Mg(BO3)2", "space_group": "R-3m", "property": "Raman spectrum", "method": {"name": "harmonic modes at Γ, from force constants, Born charges and Raman tensors by perturbation theory in r²SCAN, with Placzek's formula for a powder's areas at 532 nm and 300 K, off resonance", "program": "The DFT code, with our own scripts for the modes, their symmetries and their areas", "known_error": "In our tests on 40 insulators, half of 110 measured Raman lines were met within 1.4%, and nine in ten within 7%; the line of largest area was the one that is measured strongest in 8 of 10 crystals (whose spectra we took from memory), and no efficiency was set against a measured one."}, "notes": ["Strongest means of largest area. Widths aren't calculated, and a narrow line may stand taller.", "Only a few kinds of bond are examined in naming a mode's motion, so it may also stretch others.", "The remaining notes are on the crystal's structure and ground state.", "The gap in r²SCAN is typically 20 to 30% too narrow, by our tests."], "values": {"lines_allowed_by_symmetry": 9, "strongest_line_cm-1": 62, "strongest_line_percent_of_area": 59, "strongest_line_efficiency_1e-9_per_cm_per_sr": 110, "total_efficiency_1e-9_per_cm_per_sr": 180, "lines": [{"frequency_cm-1": 62, "symmetry": "Eg", "area_percent_of_strongest": 100, "kinetic_energy_and_motion": "O 49%, Ba 46%"}, {"frequency_cm-1": 95, "symmetry": "A1g", "area_percent_of_strongest": 11, "kinetic_energy_and_motion": "Ba 100%"}, {"frequency_cm-1": 166, "symmetry": "Eg", "area_percent_of_strongest": 20, "kinetic_energy_and_motion": "Ba 50%, O 48%"}, {"frequency_cm-1": 253, "symmetry": "Eg", "area_percent_of_strongest": 2, "kinetic_energy_and_motion": "O 85%; shifts BO₃ groups"}, {"frequency_cm-1": 302, "symmetry": "A1g", "area_percent_of_strongest": "<1", "kinetic_energy_and_motion": "O 81%, B 19%; shifts BO₃ groups"}, {"frequency_cm-1": 584, "symmetry": "Eg", "area_percent_of_strongest": 8, "kinetic_energy_and_motion": "O 93%; bends BO₃ groups"}, {"frequency_cm-1": 787, "symmetry": "A1g", "area_percent_of_strongest": "<1", "kinetic_energy_and_motion": "B 80%, O 20%; bends BO₃ groups"}, {"frequency_cm-1": 934, "symmetry": "A1g", "area_percent_of_strongest": 15, "kinetic_energy_and_motion": "O 99%; stretches B–O symmetrically"}, {"frequency_cm-1": 1198, "symmetry": "Eg", "area_percent_of_strongest": 11, "kinetic_energy_and_motion": "B 75%, O 25%; stretches B–O antisymmetrically"}], "optical_modes_by_where_symmetry_allows_them": {"Raman": "4A1g + 5Eg", "infrared": "4A2u + 5Eu", "neither Raman nor infrared": "A1u + A2g"}, "mean_electronic_permittivity": 3.27}, "structure": {"cell": {"a": 5.352, "c": 16.563}, "sites": [["Ba", "6c", 0, 0, 0.2238], ["Mg", "3a", 0, 0, 0], ["B", "6c", 0, 0, 0.4101], ["O", "18h", 0.1495, 0.8505, 0.5908]], "relaxed_in": "r²SCAN", "starting_structure": "a measured one from the Crystallography Open Database"}, "ground_state": {"method": "r²SCAN", "program": "dft", "energy_above_hull_meV_per_atom": 0, "magnetic_order": "none"}, "notes_on_the_results": {"notes": ["A separate calculation of its harmonic spectrum, by frozen waves, found no imaginary mode at its own wavevectors."]}, "run_times": {"this_property": ["r²SCAN DFPT Γ-point phonons, permittivity and Born charges with their ground state (11 atoms, 108 k-points, further k-points of its own for the field's response): 48 s on 4 vCPUs (Intel Xeon 6975P-C).", "r²SCAN DFPT Raman tensors and χ⁽²⁾ with their ground state (11 atoms, 3×3×3 k-mesh, 4×4×4 k-mesh for the density and further k-points of its own for the field's response): 17 s on 16 vCPUs (AMD EPYC).", "Together these used 7.7 vCPU-minutes."]}}